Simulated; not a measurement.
{"formula": "Mn2AsP", "space_group": "Pmmn", "property": "magnetic ground state among collinear orders", "method": {"name": "r²SCAN", "program": "dft", "known_error": "On metals of V to Ni other than oxides and halides in our tests, it told rightly whether a magnet has a net moment or is an antiferromagnet in 82 of 96, made strong magnets' net moments 14% too large on average, and gave moments to 13 of 22 that have no magnetic order. Its competing phases and elements may have used any of our builds. Put on one zero, their energies agreed within 0.13 meV per atom in nine of ten, but about one magnetic run in fifty ended in another state."}, "notes": ["The moments are spins alone, and a site's is that within a sphere whose radius is about 0.4 of its atom's shortest bond.", "Plain r²SCAN's moments in the antiferromagnetic metals that we tested were about right where the measured ones are large, but 1 to 2 μB too high where those are about 2 μB or less. Plain r²SCAN also gives moments, small or large, to many metals that have no magnetic order.", "r²SCAN's large moments on Mn made several metals' volumes over 5% too large in our tests."], "caution": "Some of these results are doubtful; see the notes after them.", "values": {"magnetic_order": "antiferromagnetic", "kind_of_order_is_decided_in_this_method": true, "net_moment_μB_per_formula_unit": 0.0, "site_moments_μB": {"Mn": [3.42, -3.42], "As": [0.18, -0.18]}, "list_of_orders": [{"order": "parallel spins", "energy_meV_per_magnetic_atom": 0}, {"order": "the ground state's order (spins opposed in none of the Mn–Mn pairs at 2.76 Å, none at 2.80 Å and all at 3.46 Å)", "energy_meV_per_magnetic_atom": 22}, {"order": "spins opposed in all of the Mn–Mn pairs at 2.76 Å, all at 2.80 Å and all at 3.46 Å", "energy_meV_per_magnetic_atom": 46}, {"order": "spins opposed in all of the Mn–Mn pairs at 2.76 Å, none at 2.80 Å and half at 3.46 Å", "energy_meV_per_magnetic_atom": 58}]}, "structure": {"origin_choice": 2, "cell": {"a": 3.604, "b": 5.744, "c": 6.132}, "sites": [["Mn", "4e", 0.25, 0.0005, 0.2217], ["As", "2a", 0.25, 0.25, 0.5826], ["P", "2b", 0.25, 0.75, 0.9082]], "relaxed_in": "r²SCAN", "starting_structure": "a calculated one from the Open Quantum Materials Database"}, "ground_state": {"method": "r²SCAN", "program": "dft", "energy_above_hull_meV_per_atom": 11}, "notes_on_the_results": {"notes": ["By their coarse meshes of k-points, the list's energies can be several meV off.", "The crystal's relaxation moved far from the starting structure.", "The crystal's relaxation began in space group P2_1/m with 8 atoms in the primitive cell, and ended within 0.03 Å of the higher symmetry of space group Pmmn.", "Spins are parallel out to 2.87 Å, and opposed in all of the Mn–Mn pairs at 3.26 Å and in none at 3.60 Å. The spins form (001) layers 2.7 to 3.4 Å apart, two up and two down.", "This is the lowest state found from 23 collinear starts. The list's distances and energies, per Mn, are from rougher runs with fewer k-points, on the structure relaxed from parallel spins. With the two compared states relaxed and with the full k-points, this state lies 11.2 meV per Mn below parallel spins. The list leaves out further states, from +60 up.", "This order ends lower than in the list, after a relaxation that strains the crystal by up to 3.3% and shifts atoms by up to 0.07 Å."]}}